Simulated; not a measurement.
{"formula": "GdIn3", "space_group": "Pm-3m", "property": "surface energy and work function", "of": {"face": "(1 0 0)", "terminations": ["2 In, with GdIn at 2.32 Å beneath it as cut", "GdIn, with 2 In at 2.32 Å beneath it as cut"]}, "method": {"name": "r²SCAN on a slab", "program": "dft", "known_error": "In our r²SCAN tests on four faces of Fe and Ni, work functions were 0.25 to 1.0 eV too low, and Fe's mean surface energy matched measurement; other magnets' are untested."}, "notes": ["The slab was started in the crystal's magnetic order, and no other was tried at the face.", "The surface stress is rough: in our test on one face of a metal, it went from 0.8 to 1.9 N/m with the mesh and the thickness.", "The moments are sizes, for each element's outermost atoms, however deep those lie. Each is within a sphere whose radius is about 0.4 of its atom's shortest bond, so a change in that bond at the face changes the value by that alone.", "The cut breaks 18.6 Gd–In (3.28 Å) and 18.6 In–In (3.28 Å) bonds per nm², for the two new faces together.", "The slab's two sides differ, so its energy and stress are their means, and any pair of numbers is in the order of the terminations.", "The slab is bare and stoichiometric. A learned potential (PET-OMat, with Tb for Gd) chose its cut and starting positions, from which r²SCAN relaxed it, with its middle held. A reconstruction may have been missed, and no other thickness was tried.", "The remaining notes are on the crystal's structure and ground state.", "r²SCAN can choose the wrong magnetic order in a metal."], "values": {"mean_surface_energy_J_per_m2": 0.87, "work_function_eV": [4.16, 3.3], "mean_tensile_surface_stress_averaged_over_directions_N_per_m": 1.6, "outer_atoms_move_out_from_slab_middle_A": [{"In": 0.09}, {"Gd": -0.05, "In": 0.01}], "moment_within_spheres_of_topmost_atoms_μB": [{"Gd": 7.22}, {"Gd": 7.25}], "their_moment_within_spheres_in_the_crystal_μB": [{"Gd": 7.22}, {"Gd": 7.22}]}, "structure": {"cell": {"a": 4.632}, "sites": [["Gd", "1a", 0, 0, 0], ["In", "3c", 0, 0.5, 0.5]], "relaxed_in": "r²SCAN", "starting_structure": "a calculated one from the Materials Project", "slab": {"atoms": 24, "thickness_A": 13.9, "surface_cell": {"a": 6.55, "b": 6.55, "gamma": 90.0}}}, "ground_state": {"method": "r²SCAN", "program": "dft", "energy_above_hull_meV_per_atom": 0, "magnetic_order": "antiferromagnetic"}, "run_times": {"this_property": ["The learned potential PET-OMat, first guess at the structure, which DFT may not use (8 atoms): 10 s on 4 vCPUs (AMD EPYC).", "The learned potential PET-OMat, screening and relaxations of candidate slabs, 3 runs (at most 96 atoms): from 23 s (1 face) to 65 s (9 faces) on 16 vCPUs (AMD EPYC), summing to 1.9 min.", "r²SCAN relaxation in a fixed cell, 4 runs (spin-polarised, cell with vacuum): from 50 s (24 atoms, 36 k-points, 4 steps) to 1.9 min (32 atoms, 24 k-points, 6 steps) on 16 vCPUs (AMD EPYC), summing to 4.6 min.", "r²SCAN single point, 8 runs (spin-polarised): from 12 s (8 atoms, 1,134 k-points) to 2.5 min (32 atoms, 54 k-points, cell with vacuum) on 16 vCPUs (AMD EPYC), summing to 6.2 min.", "Together these used 3.4 vCPU-hours.", "These runs were for 4 cuts of its faces together."]}}